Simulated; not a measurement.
{"formula": "C8H15ClFNO4", "space_group": "P-1", "property": "relaxed structure and formation energy", "method": {"name": "r²SCAN+rVV10", "program": "dft", "known_error": "On molecular and organic crystals with hydrogen in our tests, none with a Hubbard U, it put 14 formation energies 0.1 eV per atom below their measured enthalpies, and made volumes 5% too small, on average. Its competing phases and elements may have used any of our builds. Put on one zero, their energies agreed within 0.13 meV per atom in nine of ten, but about one magnetic run in fifty ended in another state."}, "notes": ["The hull is built from a list of measured and predicted phases of these elements, in the same method. Most of those were relaxed by a learned potential and then loosely by DFT, which in a few left the potential's cell as it was.", "The formation energy leaves out zero-point energy, which matters with so much hydrogen, and in our tests those of compounds rich in N–H bonds lay 0.06 to 0.19 eV per atom below their measured enthalpies.", "The cohesive energy is relative to free atoms, and not to free molecules.", "An organic compound can lie far above the hull and still keep, since its bonds change only over high barriers.", "The groups are judged by their atoms' distances, and leave out bonds to metals.", "A label such as C1 counts that element's sites, in the structure's order.", "The formation energy is relative to graphite, H₂ molecules, O₂ molecules, N₂ molecules, Cl₂ molecules and F₂ molecules.", "Our list of phases has no other structure of this formula, so none was compared.", "In a crystal of molecules, the gap in r²SCAN+rVV10 was typically 35 to 45% narrower than by G₀W₀ in our tests."], "structure": {"cell": {"a": 5.824, "b": 6.443, "c": 14.843, "alpha": 98.56, "beta": 96.29, "gamma": 93.56}, "sites": [["C", "2i", 0.0083, 0.162, 0.2022], ["C", "2i", 0.0151, 0.648, 0.8483], ["C", "2i", 0.0733, 0.724, 0.952], ["C", "2i", 0.1461, 0.4726, 0.7017], ["C", "2i", 0.194, 0.5132, 0.806], ["C", "2i", 0.2346, 0.0143, 0.3118], ["C", "2i", 0.3214, 0.3367, 0.6595], ["C", "2i", 0.3786, 0.8576, 0.0676], ["H", "2i", 0.0287, 0.602, 0.321], ["H", "2i", 0.0957, 0.0204, 0.3556], ["H", "2i", 0.1205, 0.2402, 0.5323], ["H", "2i", 0.1563, 0.6222, 0.6751], ["H", "2i", 0.1886, 0.3665, 0.8347], ["H", "2i", 0.226, 0.8593, 0.27], ["H", "2i", 0.2784, 0.4669, 0.5393], ["H", "2i", 0.3084, 0.1785, 0.6772], ["H", "2i", 0.2947, 0.7688, 0.1133], ["H", "2i", 0.3397, 1.022, 0.0786], ["H", "2i", 0.3649, 0.5958, 0.8275], ["H", "2i", 0.4105, 0.2407, 0.5276], ["H", "2i", 0.4024, 0.0532, 0.3526], ["H", "2i", 0.4356, 0.1534, 0.925], ["H", "2i", 0.4977, 0.4081, 0.6812], ["O", "2i", 0.0724, 0.2579, -0.004], ["O", "2i", 0.1482, 0.9714, 0.8002], ["O", "2i", 0.2123, 0.1733, 0.2531], ["O", "2i", 0.2985, 0.7678, 0.9734], ["N", "2i", 0.2807, 0.3176, 0.5577], ["Cl", "2i", 0.2489, 0.7937, 0.5175], ["F", "2i", 0.1974, 0.4695, 0.1643]], "relaxed_in": "r²SCAN+rVV10", "before_relaxation": {"source": "a measured one from the Crystallography Open Database", "space_group": "P-1", "cell": {"a": 5.821, "b": 6.487, "c": 15.748, "alpha": 100.74, "beta": 96.62, "gamma": 94.61}, "sites": [["C", "2i", 0.0104, 0.1631, 0.203], ["C", "2i", 0.0263, 0.6411, 0.8364], ["C", "2i", 0.0849, 0.709, 0.9365], ["C", "2i", 0.1499, 0.4767, 0.6928], ["C", "2i", 0.2084, 0.5215, 0.792], ["C", "2i", 0.2546, 0.0106, 0.297], ["C", "2i", 0.3255, 0.3477, 0.6495], ["C", "2i", 0.3926, 0.8052, 0.052], ["H", "2i", 0.0072, 0.6009, 0.3242], ["H", "2i", 0.1342, 0.0019, 0.3352], ["H", "2i", 0.1377, 0.247, 0.5334], ["H", "2i", 0.1482, 0.6118, 0.6722], ["H", "2i", 0.2185, 0.3864, 0.8122], ["H", "2i", 0.2465, 0.8767, 0.2554], ["H", "2i", 0.2771, 0.4522, 0.5387], ["H", "2i", 0.3169, 0.207, 0.6655], ["H", "2i", 0.3278, 0.7022, 0.0835], ["H", "2i", 0.341, 0.9434, 0.0731], ["H", "2i", 0.362, 0.6054, 0.809], ["H", "2i", 0.3914, 0.2539, 0.5281], ["H", "2i", 0.408, 0.0391, 0.3322], ["H", "2i", 0.4372, 0.1848, 0.938], ["H", "2i", 0.4843, 0.4188, 0.6705], ["O", "2i", 0.0595, 0.2691, 0.0163], ["O", "2i", 0.1403, 0.9795, 0.8047], ["O", "2i", 0.2177, 0.18, 0.2497], ["O", "2i", 0.3129, 0.738, 0.9593], ["N", "2i", 0.2783, 0.3228, 0.553], ["Cl", "2i", 0.2542, 0.7967, 0.5196], ["F", "2i", 0.1831, 0.4887, 0.1792]]}}, "values": {"formation_energy_eV_per_atom": -0.518, "energy_above_hull_meV_per_atom": 192, "cohesive_energy_eV_per_atom": 4.35, "band_gap_eV": 5.18, "gap_is_direct": false, "least_direct_gap_eV": 5.2, "density_g_per_cm3": 1.48, "volume_Å3_per_atom": 9.09, "magnetic_order": "none", "covalent_groups_of_non_metals_per_formula_unit": {"C8H15FNO4": 1}, "dimensions_of_bonding": 0, "is_polar": false, "nearest_neighbours_Å": {"H–N": 1.03, "C–H": 1.08, "C–O": 1.21, "C–F": 1.39, "H–Cl": 2.18}, "neighbours": {"C1 and C3": "2 O at 1.21 to 1.33 Å (125 to 127° apart) and 1 C at 1.53 to 1.54 Å", "C2": "1 F at 1.39 Å and 3 C (2 at 1.53 and 1 at 1.54 Å)", "C4 and C5": "2 H at 1.09 to 1.10 Å (107 to 108° apart) and 2 C at 1.51 to 1.53 Å (C–C–C 111°)", "C6 and C8": "3 H at 1.08 to 1.09 Å and 1 O at 1.44 to 1.45 Å", "C7": "2 H at 1.09 Å (109° apart), 1 N at 1.49 Å and 1 C at 1.51 Å (N–C–C 109°)", "H1, H2, H4, H5, H6, H8, H9, H10, H11, H13, H14 and H15": "1 C at 1.08 to 1.10 Å", "H3, H7 and H12": "1 N at 1.03 to 1.04 Å, facing 1 Cl at 2.18 to 2.19 Å (N–H···Cl 157 to 172°)", "O1 and O2": "1 C at 1.21 Å", "O3 and O4": "2 C at 1.32 to 1.45 Å (114 to 117° apart)", "N": "3 H (2 at 1.03 and 1 at 1.04 Å) and 1 C at 1.49 Å", "Cl": "3 H (2 at 2.18 and 1 at 2.19 Å)", "F": "1 C at 1.39 Å"}, "lowest_mixture_of_other_formulas": [{"formula": "H2O", "space_group": "R-3", "share_of_atoms": 0.3, "formation_energy_eV_per_atom": -1.067, "structure_is_from": "the Materials Project"}, {"formula": "C", "share_of_atoms": 0.25}, {"formula": "NH4Cl", "space_group": "P-43m", "share_of_atoms": 0.2, "formation_energy_eV_per_atom": -0.706, "structure_is_from": "the Materials Project"}, {"formula": "(H3O)F", "space_group": "Pnma", "share_of_atoms": 0.167, "formation_energy_eV_per_atom": -1.363, "structure_is_from": "the Materials Project"}, {"formula": "CH4", "space_group": "I-43m", "share_of_atoms": 0.083, "formation_energy_eV_per_atom": -0.258, "structure_is_from": "the Materials Project"}], "energy_above_that_mixture_meV_per_atom": 192}, "measured": ["Measured at 120 K: a = 5.821 Å, b = 6.487 Å, c = 15.748 Å, α = 100.74°, β = 96.62° and γ = 94.61° (Willis et al., Green Chem., 2016; COD 7222918). The relaxed volume is 5.5% smaller. In the measured cell, the relaxed fractional coordinates put the farthest atom 0.64 Å from its measured place."], "notes_on_the_results": {"notes": ["DFT reaches this structure both by itself and after a learned potential has taken the relaxation's first steps. No distortion of lower symmetry was looked for, except any that an order of spins or orbitals brings, so the crystal may be unstable against one.", "Its volume ends 5% smaller than in the measured structure from which it began. The calculation leaves out thermal and zero-point expansion.", "The strongest bonds, judged by their lengths, form separate C₈H₁₅O₄NF groups and single Cl atoms, and the shortest contact between those is H–Cl at 2.18 Å. Between atoms other than H it is C–O at 3.14 Å.", "No moments survive from a start with parallel spins.", "The band gap is indirect, from the zone-boundary point k = (0, 0, 0.5) to the zone-boundary point k = (0.5, 0, 0). The least direct gap lies at the zone-boundary point k = (0, 0, 0.5). Here k is in the reciprocal axes of the conventional cell."]}, "run_times": {"relaxation_and_ground_state": ["The learned potential PET-MAD, first guess at the structure, which DFT may not use (60 atoms): 66 s on 4 vCPUs (AMD EPYC).", "r²SCAN+rVV10 single point, 2 runs (60 atoms, 18 k-points, spin-polarised): 13 s each on 16 vCPUs (AMD EPYC).", "r²SCAN+rVV10 relaxation, 5 runs (60 atoms): from 8 s (12 k-points, 2 steps) to 60 s (18 k-points, 15 steps) on 16 vCPUs, summing to 2.5 min.", "r²SCAN+rVV10 single point with band energies, 2 runs (60 atoms, 24 k-points): 12 s (bands at 15 k-points) and 24 s (bands at 83 k-points) on 16 vCPUs.", "Together these used 61 vCPU-minutes."]}}